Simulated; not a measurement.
{"formula": "Y3O", "space_group": "R-3c", "property": "electric field gradients and quadrupole couplings", "method": {"name": "r²SCAN", "program": "dft", "known_error": "These runs use the DFT code's usual PAW data, as the ground state did."}, "notes": ["The gradients are for atoms at rest. Vzz is the tensor's principal value of largest size. A coupling is the size of eQVzz/h, for the isotope's tabulated quadrupole moment Q (Stone, IAEA, INDC(NDS)-0833, 2021).", "The remaining notes are on the crystal's structure and ground state.", "r²SCAN can give a metal moments that are too large, or that the real one lacks, and can choose the wrong order."], "caution": "Some of these results are doubtful; see the notes after them.", "structure": {"cell": {"a": 6.139, "c": 17.134}, "sites": [["Y", "18e", 0.3482, 0, 0.25], ["O", "6b", 0, 0, 0]], "relaxed_in": "r²SCAN", "starting_structure": "a calculated one from the Alexandria database"}, "values": {"sites": {"Y": {"Vzz_1e21_V_per_m2": -2.8, "asymmetry": 0.33}, "O": {"Vzz_1e21_V_per_m2": -0.19, "asymmetry": 0.0, "Vzz_axis": "along c", "isotope": "17O", "quadrupole_coupling_size_MHz": 0.117, "highest_NQR_line_MHz": 0.035}}}, "ground_state": {"method": "r²SCAN", "program": "dft", "energy_above_hull_meV_per_atom": 99, "magnetic_order": "antiferromagnetic"}, "notes_on_the_results": {"notes": ["By Löwdin's projections in the DFT code, O's p orbital along the axis of Vzz holds 1.66 electrons, and the two across it 1.66 each on average. These counts move charge from anions to cations, so they compare only between sites with like neighbours, and to about 0.03 electron. In our tests an imbalance of under 0.2 electron followed the gradient poorly.", "At Y, a coarser mesh of k-points may change the gradient by up to a quarter, or by 0.04 × 10²¹ V/m² where it is small.", "The gradients are those of the magnetic state, whose order, uneven filling of the orbitals or slight distortion can give a site a gradient or an asymmetry that the structure's symmetry forbids. Where it makes a site's atoms differ, the largest is given. Vzz runs from −0.189 to −0.173 at O. An NQR line leaves out the hyperfine field of that order, which would split it."]}, "run_times": {"this_property": ["r²SCAN single point with electric field gradients (16 atoms, 578 k-points, spin-polarised): 2.8 min on 16 vCPUs (Intel Xeon).", "r²SCAN single point with electric field gradients on a coarser k-mesh as a check (16 atoms, 256 k-points, spin-polarised): 75 s on 16 vCPUs (Intel Xeon).", "r²SCAN single point, 2 runs (16 atoms, 256 k-points, spin-polarised): 55 to 57 s each on 16 vCPUs (AMD EPYC).", "Together these used 95 vCPU-minutes."]}}